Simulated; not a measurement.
{"formula": "MgSc3Hf2N6", "space_group": "C2/m", "property": "Bader charges", "method": {"name": "r²SCAN, with Bader's analysis of the density", "program": "our DFT code", "known_error": "In our tests on over 100 crystals, our DFT code's and VASP's mean charges of an element differed by 0.01 e in the median, and by about 0.3 e at most, in perchlorates, where our DFT code's match a calculation with all the electrons."}, "notes": ["Sites are numbered by element in the order of the structure's list, and are given only where an element's atoms differ by 0.05 e or more.", "A Bader charge is not an oxidation state: in a salt it's usually smaller, and in an alloy it also counts how the atoms share the space.", "Our own script averages the atoms' charges, and gives any maximum of the density on a bond between two like atoms of a non-metal or metalloid to those atoms.", "Electrons between the atoms, as in an electride, count as an atom's unless the density has a maximum there.", "The values leave out spin–orbit coupling."], "values": {"mean_charges_e": {"Mg": 1.72, "Sc": 1.84, "Hf": 2.27, "N": -1.97}, "charges_of_unlike_sites_e": {"N1": -1.97, "N2": -1.93, "N3": -2.0}, "mean_basin_volumes_Å3": {"Mg": 4.8, "Sc": 8.7, "Hf": 10.6, "N": 13.9}}, "structure": {"cell": {"a": 13.811, "b": 3.179, "c": 6.356, "beta": 103.4}, "sites": [["Mg", "2a", 0, 0, 0], ["Sc", "2c", 0, 0, 0.5], ["Sc", "4i", 0.3372, 0, 0.165], ["Hf", "4i", 0.3374, 0, 0.6733], ["N", "4i", 0.1676, 0, 0.0884], ["N", "4i", 0.1676, 0, 0.5795], ["N", "4i", 0.4975, 0, 0.7453]], "relaxed_in": "r²SCAN", "starting_structure": "a calculated one from the Alexandria database"}, "ground_state": {"method": "r²SCAN", "program": "our DFT code", "energy_above_hull_meV_per_atom": 18, "magnetic_order": "none"}, "run_times": {"this_property": ["Our DFT code, r²SCAN single point with Bader charges (12 atoms, 756 k-points): 15 s on 16 vCPUs (AMD EPYC)."]}}